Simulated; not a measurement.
{"formula": "SrCdSbBr", "space_group": "R-3m", "property": "spin–orbit splittings at the band edges", "method": {"name": "r²SCAN with spin–orbit coupling", "program": "dft", "known_error": "In our tests on 11 semiconductors with no atom heavier than tellurium, r²SCAN's split-off energies were typically 5% under the measured ones (in Carrier and Wei, arXiv:cond-mat/0403409), while its gaps are usually too narrow, and its spin splittings have had only one test against measurement (Sakano et al., arXiv:1205.3005)."}, "notes": ["The bands, and so the gap, were made self-consistent with spin–orbit coupling, with no atom moved.", "The crystal has an inversion, which with time reversal keeps every level twofold, so no band's spins are split.", "Coordinates of k are in the reciprocal axes of the conventional cell.", "The remaining notes are on the crystal's structure and ground state.", "Without spin–orbit coupling, a narrow gap in r²SCAN+rVV10 of a compound of Sb, Te, Hg or Tl can be too wide as well as too narrow.", "With spin–orbit coupling a gap in r²SCAN+rVV10 is usually too narrow, so it needn't be nearer the real one than the gap without."], "structure": {"cell": {"a": 4.735, "c": 39.291}, "sites": [["Sr", "6c", 0, 0, 0.1003], ["Cd", "6c", 0, 0, 0.3073], ["Sb", "6c", 0, 0, 0.3829], ["Br", "6c", 0, 0, 0.1981]], "relaxed_in": "r²SCAN+rVV10", "starting_structure": "a calculated one from the Alexandria database"}, "values": {"r²SCAN_gap_without_the_coupling_eV": 0.71, "r²SCAN_gap_with_the_coupling_eV": 0.52, "valence_top_at": "Γ", "conduction_bottom_at": "zone-boundary point k = (0, 0, 1.5)", "valence_spin_splitting_meV": 0, "valence_spin_splitting_coefficient_α_eV_Å": 0, "conduction_spin_splitting_meV": 0, "conduction_spin_splitting_coefficient_α_eV_Å": 0}, "ground_state": {"method": "r²SCAN+rVV10", "program": "dft", "energy_above_hull_meV_per_atom": 25, "magnetic_order": "none"}, "notes_on_the_results": {"notes": ["Without the coupling, neither edge is a threefold level that lies clear of the other bands, so no split-off energy is given."]}, "run_times": {"this_property": ["r²SCAN single point, 2 runs (8 atoms): 6 s (49 k-points) and 10 s (169 k-points) on 4 vCPUs (AMD EPYC).", "r²SCAN single point with band energies, 2 runs (8 atoms, 100 k-points): 7 s (bands at 8 k-points) and 21 s (bands at 80 k-points) on 4 vCPUs.", "r²SCAN+SOC single point with band energies (8 atoms, 100 k-points, with a search for the band edges over many further k-points): 15 s on 16 vCPUs (AMD EPYC).", "Together these used 6.9 vCPU-minutes."]}}